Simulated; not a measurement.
{"formula": "Sc10RuAg3", "space_group": "P6_3/mmc", "property": "relaxed structure and formation energy", "method": {"name": "r²SCAN", "program": "dft", "known_error": "On alloys and other crystals with few anions or none in our tests, it missed measured formation enthalpies by 0.05 eV per atom and volumes by 1.5% on average. Its competing phases and elements may have used any of our builds. Put on one zero, their energies agreed within 0.13 meV per atom in nine of ten, but about one magnetic run in fifty ended in another state."}, "notes": ["A learned potential took the relaxation's first steps, and DFT finished it. No distortion of lower symmetry was looked for, except any that an order of spins or orbitals brings, so the crystal may be unstable against one.", "The hull is built from a list of measured and predicted phases of these elements, in the same method. Most of those were relaxed by a learned potential and then loosely by DFT, which in a few left the potential's cell as it was.", "In our tests the cohesive energies of 22 transition metals missed by 0.4 eV per atom on average, and a compound carries its elements' errors in proportion.", "The states at the Fermi level are averaged over about 0.1 eV.", "A label such as Sc1 counts that element's sites, in the structure's order.", "The formation energy is relative to hcp Sc (ferromagnetic in r²SCAN, unlike the real metal; the moments lower that metal by about 40 meV per Sc atom), hcp Ru and fcc Ag.", "Our list of phases has no other structure of this formula, so none was compared."], "structure": {"cell": {"a": 8.764, "c": 9.069}, "sites": [["Sc", "2a", 0, 0, 0], ["Sc", "6h", 0.5409, 0.0818, 0.25], ["Sc", "12k", 0.2084, 0.4168, 0.0571], ["Ru", "2c", "1/3", "2/3", 0.25], ["Ag", "6h", 0.8848, 0.7696, 0.25]], "relaxed_in": "r²SCAN", "before_relaxation": {"source": "a guess, made by putting other elements into another crystal's structure, and relaxing or resizing it with learned potentials", "space_group": "P6_3/mmc", "cell": {"a": 8.763, "c": 9.184}, "sites": [["Sc", "2a", 0, 0, 0], ["Sc", "6h", 0.5424, 0.0848, 0.25], ["Sc", "12k", 0.2089, 0.4178, 0.0593], ["Ru", "2c", "1/3", "2/3", 0.25], ["Ag", "6h", 0.886, 0.772, 0.25]]}}, "values": {"formation_energy_eV_per_atom": -0.271, "energy_above_hull_meV_per_atom": 0, "cohesive_energy_eV_per_atom": 4.21, "band_gap_eV": 0.0, "states_at_fermi_level_per_eV_per_atom": 0.93, "unenhanced_sommerfeld_coefficient_mJ_per_K2_per_mol_of_atoms": 2.19, "density_g_per_cm3": 4.81, "volume_Å3_per_atom": 21.54, "magnetic_order": "none", "dimensions_of_bonding": 3, "is_polar": false, "nearest_neighbours_Å": {"Sc–Ru": 2.58, "Sc–Ag": 2.86}, "neighbours": {"Sc1": "6 Ag at 2.86 Å and 6 Sc at 3.21 Å [icosahedron]", "Sc2": "2 Ag at 2.88 Å, 1 Ru at 3.15 Å and 10 Sc (4 at 3.26, 2 at 3.31 and 4 at 3.37 Å)", "Sc3": "1 Ru at 2.58 Å, 3 Ag (1 at 3.12 and 2 at 3.25 Å) and 10 Sc at 3.21 to 3.50 Å", "Ru": "9 Sc (6 at 2.58 and 3 at 3.15 Å)", "Ag": "10 Sc at 2.86 to 3.25 Å and 2 Ag at 3.03 Å [icosahedron]"}, "lowest_mixture_of_other_formulas": [{"formula": "Sc8RuAg2", "space_group": "C2/m", "share_of_atoms": 0.786, "formation_energy_eV_per_atom": -0.253, "structure_is_from": "Alexandria"}, {"formula": "Sc2Ag", "space_group": "Fd-3m", "share_of_atoms": 0.214, "formation_energy_eV_per_atom": -0.195, "structure_is_from": "Alexandria"}], "energy_above_that_mixture_meV_per_atom": -30}, "notes_on_the_results": {"notes": ["The relaxed crystal is itself among the listed phases, one built by analogy with a form of Y₁₀RuAl₃.", "No lower state came from starting with parallel or opposed spins."]}, "run_times": {"relaxation_and_ground_state": ["The learned potential PET-MAD, first guess at the structure, which DFT may not use (28 atoms): 13 s on 4 vCPUs (AMD EPYC).", "r²SCAN single point, 2 runs (28 atoms): 34 s (4×4×4 k-mesh, light settings) and 1.8 min (3×3×3 k-mesh, spin-polarised) on 4 vCPUs (Intel Xeon).", "r²SCAN single point, 14 runs: from 12 s (28 atoms, 4×4×4 k-mesh, spin-polarised, light settings) to 63 s (56 atoms, 32 k-points, spin-polarised, light settings) on 16 vCPUs, summing to 5.3 min.", "r²SCAN relaxation (28 atoms, 100 k-points, 5 steps): 14 s on 16 vCPUs (AMD EPYC).", "r²SCAN single point with band energies (28 atoms, 5×5×5 k-mesh, bands at 58 k-points): 21 s on 16 vCPUs (AMD EPYC).", "Together these used 1.8 vCPU-hours."]}}